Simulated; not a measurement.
{"series": "Core levels after a step on amorphous Ta₂O₅ with 4.7 OH per nm²: ZrL₄ binds at O–H and loses L as HL", "what_changes": "the ligand L", "about": "These values are gathered from the members' own records, and the series may have further members that aren't given here. A pair of members is compared in the methods that have both. The methods disagree on it if two put it in opposite orders, each by more than any stated margin, and it's otherwise too close to tell if one is within that margin. Signs are counted likewise. A percentage is null where the mean size is within the margin. Agreement between methods doesn't show that they're right.", "quantities": [{"quantity": "Zr 3d5/2 binding energy from the clean face's vacuum level, in eV", "methods_and_checks": ["Plane-wave PAW DFT in VASP 6.6.1, as the difference of total energies with and without a core hole, corrected on a surface for the hole's periodic images. Each functional takes the same structure, which r²SCAN+rVV10 in our DFT code relaxed, mostly from a learned potential's proposal. Each element's binding energies are tied to one measured line, so the functionals' agreement on their size shows little, and it's their changes between members that test them. The runs have a frozen core, and on our test molecules r²SCAN's 2p shifts of Al, Si, P and S were on average 6 to 7% larger than all-electron PySCF's, by up to 0.6 eV, and some metals' were off by as large a share or more. A small shift whose initial- and final-state parts nearly cancel can be off by a larger one. A member with unlike atoms of an element gives the sort that its note names. Unless the quantity names an element, that atom can be of another element from one member to the next, as the one that binds comes first. Outside metals each face has its own zero, its vacuum level, so a change of binding energy between faces includes that of their potentials, and spectra wouldn't show it as it stands. Members can differ in their site and coverage, and their own records have the known errors."], "members": [{"member": "NEtMe", "note": "3d5/2 of Zr in C9H24N3Zr, bonded to 3 N, and to 2 O of the surface; its sort is unchecked against measurements", "r²SCAN": 185.32, "HSE06": 185.34, "PBEsol": 184.99}, {"member": "NMe₂", "note": "3d5/2 of Zr in C6H18N3Zr, bonded to 3 N, and to 2 O of the surface; its own record has a doubt; its sort is unchecked against measurements", "r²SCAN": 185.32, "HSE06": 185.35, "PBEsol": 185.01}], "agreement": {"margin": 0.1, "all methods": {"on_each_member's_sign": {"agree": 2, "disagree": 0}, "on_each_pair's_order": {"agree": 0, "disagree": 0, "too_close_to_tell": 1}}, "HSE06 against r²SCAN": {"on_each_member's_sign": {"agree": 2, "disagree": 0}, "on_each_pair's_order": {"agree": 0, "disagree": 0, "too_close_to_tell": 1}, "mean_difference": 0.025, "mean_absolute_difference_as_percent_of_the_mean_size": 0.0, "mean_absolute_difference_in_changes_between_members_as_percent_of_their_mean_size": null}, "PBEsol against r²SCAN": {"on_each_member's_sign": {"agree": 2, "disagree": 0}, "on_each_pair's_order": {"agree": 0, "disagree": 0, "too_close_to_tell": 1}, "mean_difference": -0.32, "mean_absolute_difference_as_percent_of_the_mean_size": 0.2, "mean_absolute_difference_in_changes_between_members_as_percent_of_their_mean_size": null}}}, {"quantity": "N 1s binding energy from the clean face's vacuum level, in eV", "methods_and_checks": ["Plane-wave PAW DFT in VASP 6.6.1, as the difference of total energies with and without a core hole, corrected on a surface for the hole's periodic images. Each functional takes the same structure, which r²SCAN+rVV10 in our DFT code relaxed, mostly from a learned potential's proposal. Each element's binding energies are tied to one measured line, so the functionals' agreement on their size shows little, and it's their changes between members that test them. The runs have a frozen core, and on our test molecules r²SCAN's 2p shifts of Al, Si, P and S were on average 6 to 7% larger than all-electron PySCF's, by up to 0.6 eV, and some metals' were off by as large a share or more. A small shift whose initial- and final-state parts nearly cancel can be off by a larger one. A member with unlike atoms of an element gives the sort that its note names. Unless the quantity names an element, that atom can be of another element from one member to the next, as the one that binds comes first. Outside metals each face has its own zero, its vacuum level, so a change of binding energy between faces includes that of their potentials, and spectra wouldn't show it as it stands. Members can differ in their site and coverage, and their own records have the known errors."], "members": [{"member": "NEtMe", "note": "1s of N in C9H24N3Zr, bonded to 2 C and Zr; the mean of 1 at 401.97 and 2 at 402.32 in r²SCAN; its sort is unchecked against measurements", "r²SCAN": 402.21, "HSE06": 402.24, "PBEsol": 402.38}, {"member": "NMe₂", "note": "1s of N in C6H18N3Zr, bonded to 2 C and Zr; its own record has a doubt; its sort is unchecked against measurements", "r²SCAN": 402.56, "HSE06": 402.62, "PBEsol": 402.72}], "agreement": {"margin": 0.1, "all methods": {"on_each_member's_sign": {"agree": 2, "disagree": 0}, "on_each_pair's_order": {"agree": 1, "disagree": 0}}, "HSE06 against r²SCAN": {"on_each_member's_sign": {"agree": 2, "disagree": 0}, "on_each_pair's_order": {"agree": 1, "disagree": 0}, "mean_difference": 0.045, "mean_absolute_difference_as_percent_of_the_mean_size": 0.0, "mean_absolute_difference_in_changes_between_members_as_percent_of_their_mean_size": 8.6}, "PBEsol against r²SCAN": {"on_each_member's_sign": {"agree": 2, "disagree": 0}, "on_each_pair's_order": {"agree": 1, "disagree": 0}, "mean_difference": 0.165, "mean_absolute_difference_as_percent_of_the_mean_size": 0.0, "mean_absolute_difference_in_changes_between_members_as_percent_of_their_mean_size": 2.9}}}, {"quantity": "C 1s binding energy from the clean face's vacuum level, in eV", "methods_and_checks": ["Plane-wave PAW DFT in VASP 6.6.1, as the difference of total energies with and without a core hole, corrected on a surface for the hole's periodic images. Each functional takes the same structure, which r²SCAN+rVV10 in our DFT code relaxed, mostly from a learned potential's proposal. Each element's binding energies are tied to one measured line, so the functionals' agreement on their size shows little, and it's their changes between members that test them. The runs have a frozen core, and on our test molecules r²SCAN's 2p shifts of Al, Si, P and S were on average 6 to 7% larger than all-electron PySCF's, by up to 0.6 eV, and some metals' were off by as large a share or more. A small shift whose initial- and final-state parts nearly cancel can be off by a larger one. A member with unlike atoms of an element gives the sort that its note names. Unless the quantity names an element, that atom can be of another element from one member to the next, as the one that binds comes first. Outside metals each face has its own zero, its vacuum level, so a change of binding energy between faces includes that of their potentials, and spectra wouldn't show it as it stands. Members can differ in their site and coverage, and their own records have the known errors."], "members": [{"member": "NEtMe", "note": "1s of C in C9H24N3Zr, bonded to 2 H, N and C; its sort is unchecked against measurements", "r²SCAN": 290.06, "HSE06": 290.11, "PBEsol": 290.05}, {"member": "NMe₂", "note": "1s of C in C6H18N3Zr, bonded to 3 H and N; its own record has a doubt; its sort is unchecked against measurements", "r²SCAN": 290.17, "HSE06": 290.21, "PBEsol": 290.1}], "agreement": {"margin": 0.1, "all methods": {"on_each_member's_sign": {"agree": 2, "disagree": 0}, "on_each_pair's_order": {"agree": 0, "disagree": 0, "too_close_to_tell": 1}}, "HSE06 against r²SCAN": {"on_each_member's_sign": {"agree": 2, "disagree": 0}, "on_each_pair's_order": {"agree": 0, "disagree": 0, "too_close_to_tell": 1}, "mean_difference": 0.045, "mean_absolute_difference_as_percent_of_the_mean_size": 0.0, "mean_absolute_difference_in_changes_between_members_as_percent_of_their_mean_size": 9.1}, "PBEsol against r²SCAN": {"on_each_member's_sign": {"agree": 2, "disagree": 0}, "on_each_pair's_order": {"agree": 0, "disagree": 0, "too_close_to_tell": 1}, "mean_difference": -0.04, "mean_absolute_difference_as_percent_of_the_mean_size": 0.0, "mean_absolute_difference_in_changes_between_members_as_percent_of_their_mean_size": 54.5}}}, {"quantity": "shift from the substrate's own line, of a surface atom that the species has changed, in eV", "methods_and_checks": ["Plane-wave PAW DFT in VASP 6.6.1, as the difference of total energies with and without a core hole, corrected on a surface for the hole's periodic images. Each functional takes the same structure, which r²SCAN+rVV10 in our DFT code relaxed, mostly from a learned potential's proposal. Each element's binding energies are tied to one measured line, so the functionals' agreement on their size shows little, and it's their changes between members that test them. The runs have a frozen core, and on our test molecules r²SCAN's 2p shifts of Al, Si, P and S were on average 6 to 7% larger than all-electron PySCF's, by up to 0.6 eV, and some metals' were off by as large a share or more. A small shift whose initial- and final-state parts nearly cancel can be off by a larger one. A member with unlike atoms of an element gives the sort that its note names. Unless the quantity names an element, that atom can be of another element from one member to the next, as the one that binds comes first. Outside metals each face has its own zero, its vacuum level, so a change of binding energy between faces includes that of their potentials, and spectra wouldn't show it as it stands. Members can differ in their site and coverage, and their own records have the known errors."], "members": [{"member": "NEtMe", "note": "1s of surface O bonded to H and Ta, and to Zr of the species; its sort is unchecked against measurements", "r²SCAN": 1.02, "HSE06": 0.98, "PBEsol": 0.9}, {"member": "NMe₂", "note": "1s of surface O bonded to Ta, and to Zr of the species; its own record has a doubt; its sort is unchecked against measurements", "r²SCAN": -0.59, "HSE06": -0.66, "PBEsol": -0.6}], "agreement": {"margin": 0.1, "all methods": {"on_each_member's_sign": {"agree": 2, "disagree": 0}, "on_each_pair's_order": {"agree": 1, "disagree": 0}}, "HSE06 against r²SCAN": {"on_each_member's_sign": {"agree": 2, "disagree": 0}, "on_each_pair's_order": {"agree": 1, "disagree": 0}, "mean_difference": -0.055, "mean_absolute_difference_as_percent_of_the_mean_size": 6.8, "mean_absolute_difference_in_changes_between_members_as_percent_of_their_mean_size": 1.9}, "PBEsol against r²SCAN": {"on_each_member's_sign": {"agree": 2, "disagree": 0}, "on_each_pair's_order": {"agree": 1, "disagree": 0}, "mean_difference": -0.065, "mean_absolute_difference_as_percent_of_the_mean_size": 8.1, "mean_absolute_difference_in_changes_between_members_as_percent_of_their_mean_size": 6.8}}}]}